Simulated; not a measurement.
{"formula": "LaRhTe", "space_group": "F-43m", "property": "spin–orbit splittings at the band edges", "method": {"name": "r²SCAN with spin–orbit coupling", "program": "dft", "known_error": "In our tests on 11 semiconductors with no atom heavier than tellurium, r²SCAN's split-off energies were typically 5% under the measured ones (in Carrier and Wei, arXiv:cond-mat/0403409), while its gaps are usually too narrow, and its spin splittings have had only one test against measurement (Sakano et al., arXiv:1205.3005)."}, "notes": ["The bands, and so the gap, were made self-consistent with spin–orbit coupling, with no atom moved.", "Coordinates of k are in the reciprocal axes of the conventional cell.", "The remaining notes are on the crystal's structure and ground state.", "Without spin–orbit coupling, a narrow gap in r²SCAN+rVV10 of a compound of Sb, Te, Hg or Tl can be too wide as well as too narrow."], "caution": "The crystal's structure or ground state is in some doubt; see the notes after the results.", "values": {"r²SCAN_gap_without_the_coupling_eV": 0.92, "r²SCAN_gap_with_the_coupling_eV": 0.86, "valence_top_at": "Γ", "conduction_bottom_at": "near k = (0.46, 0, 0)", "valence_split_off_energy_eV": 0.18, "valence_spin_splitting_meV": 0, "conduction_spin_splitting_meV": 0}, "structure": {"cell": {"a": 6.71}, "sites": [["La", "4a", 0, 0, 0], ["Rh", "4c", 0.25, 0.25, 0.25], ["Te", "4b", 0.5, 0.5, 0.5]], "relaxed_in": "r²SCAN+rVV10", "starting_structure": "a calculated one from the Alexandria database"}, "ground_state": {"method": "r²SCAN+rVV10", "program": "dft", "energy_above_hull_meV_per_atom": 40, "magnetic_order": "none"}, "notes_on_the_results": {"notes": ["Without the coupling, the valence edge at Γ is a threefold level. With it, the edge there is fourfold, counting spins, and a twofold level lies 176 meV lower, which is the split-off energy.", "Without the coupling, the conduction edge isn't a threefold level that lies clear of the other bands, so it gets no split-off energy.", "Spins at the valence edge: the band's two branches lie within 1 meV of each other. At Γ the level is fourfold, or nearly, so no one linear coefficient describes it. In the directions that were tried, a step of 0.004 Å⁻¹ parts the two levels nearest the gap as an α of up to 0.09 eV Å would, which doesn't count.", "Spins at the conduction edge: the band's two branches lie within 1 meV of each other. The edge is a valley away from the k-points at which time reversal makes them meet, so it has no linear coefficient.", "The remaining notes are on the crystal's structure and ground state.", "Another structure of this formula, one from Alexandria in space group P-6m2, lies 18 meV per atom below the crystal."]}, "run_times": {"this_property": ["r²SCAN single point, 2 runs (3 atoms): 4 s (5×5×5 k-mesh) and 6 s (8×8×8 k-mesh) on 4 vCPUs (AMD EPYC).", "r²SCAN single point with band energies, 3 runs (3 atoms, 7×7×7 k-mesh): from 4 s (bands at 8 k-points) to 6 s (bands at 69 k-points) on 4 vCPUs (AMD EPYC), summing to 14 s.", "r²SCAN+SOC single point with band energies (3 atoms, 6×6×6 k-mesh, with a search for the band edges over many further k-points): 11 s on 4 vCPUs (AMD EPYC).", "Together these used 2.3 vCPU-minutes."]}}